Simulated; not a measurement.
{"formula": "CaY5", "space_group": "P-62m", "property": "relaxed structure and formation energy", "method": {"name": "r²SCAN", "program": "dft", "known_error": "On alloys and other crystals with few anions or none in our tests, it missed measured formation enthalpies by 0.05 eV per atom and volumes by 1.5% on average. Its competing phases and elements may have used any of our builds. Put on one zero, their energies agreed within 0.13 meV per atom in nine of ten, but about one magnetic run in fifty ended in another state."}, "notes": ["A learned potential took the relaxation's first steps, and DFT finished it. No distortion of lower symmetry was looked for, except any that an order of spins or orbitals brings, so the crystal may be unstable against one.", "The hull is built from a list of measured and predicted phases of these elements, in the same method. Most of those were relaxed by a learned potential and then loosely by DFT, which in a few left the potential's cell as it was.", "In our tests the cohesive energies of 22 transition metals missed by 0.4 eV per atom on average, and a compound carries its elements' errors in proportion.", "The states at the Fermi level are averaged over about 0.1 eV.", "A label such as Y1 counts that element's sites, in the structure's order.", "The formation energy is relative to fcc Ca and hcp Y (ferromagnetic in r²SCAN, unlike the real metal; the moments lower that metal by about 40 meV per Y atom).", "r²SCAN can give a metal moments that are too large, or that the real one lacks, and can choose the wrong order."], "caution": "Some of these results are doubtful; see the notes after them.", "values": {"formation_energy_eV_per_atom": 0.039, "energy_above_hull_meV_per_atom": 39, "cohesive_energy_eV_per_atom": 3.74, "band_gap_eV": 0.0, "states_at_fermi_level_per_eV_per_atom": 0.67, "unenhanced_sommerfeld_coefficient_mJ_per_K2_per_mol_of_atoms": 1.58, "density_g_per_cm3": 3.89, "volume_Å3_per_atom": 34.46, "magnetic_order": "antiferromagnetic", "kind_of_order_is_decided_in_this_method": true, "net_moment_μB_per_formula_unit": 0.0, "dimensions_of_bonding": 3, "is_polar": false, "nearest_neighbours_Å": {"Y–Y": 3.63, "Ca–Y": 3.64}, "neighbours": {"Ca": "12 Y (6 at 3.64 and 6 at 3.67 Å) [anticuboctahedron]", "Y1": "9 Y (6 at 3.63 and 3 at 3.67 Å) and 3 Ca at 3.67 Å [anticuboctahedron]", "Y2": "10 Y (4 at 3.63, 4 at 3.66 and 2 at 3.70 Å) and 2 Ca at 3.64 Å [anticuboctahedron]"}, "lowest_mixture_of_other_formulas": [{"formula": "Y", "share_of_atoms": 0.833}, {"formula": "Ca", "share_of_atoms": 0.167}], "energy_above_that_mixture_meV_per_atom": 39}, "structure": {"cell": {"a": 6.361, "c": 5.902}, "sites": [["Ca", "1a", 0, 0, 0], ["Y", "2c", "1/3", "2/3", 0], ["Y", "3g", 0.336, 0, 0.5]], "relaxed_in": "r²SCAN", "before_relaxation": {"source": "a calculated one from the Alexandria database", "space_group": "P-62m", "cell": {"a": 6.359, "c": 5.773}, "sites": [["Ca", "1a", 0, 0, 0], ["Y", "2c", "1/3", "2/3", 0], ["Y", "3g", 0.3397, 0, 0.5]]}}, "notes_on_the_results": {"notes": ["Another structure of this formula, one from Alexandria in space group Cm, lies 1 meV per atom above the crystal, which counts as a tie, and has nearly the same volume.", "In its magnetic order, a distortion shifts atoms by up to 0.02 Å, which is averaged out in the structure that is given."]}, "run_times": {"relaxation_and_ground_state": ["The learned potential PET-MAD, first guess at the structure, which DFT may not use (6 atoms): 11 s on 4 vCPUs (AMD EPYC).", "r²SCAN single point, 13 runs: from 16 s (6 atoms, 6×6×6 k-mesh, light settings) to 74 s (6 atoms, 640 k-points, spin-polarised) on 4 vCPUs (Intel Xeon), summing to 9.3 min.", "r²SCAN single point, 4 runs (12 atoms, spin-polarised): from 16 s to 39 s (both of those: 108 k-points, light settings) on 16 vCPUs (Intel Xeon), summing to 1.7 min.", "r²SCAN relaxation, 2 runs (spin-polarised, 5 steps): 10 s (6 atoms, 252 k-points) and 33 s (12 atoms, 144 k-points) on 16 vCPUs (Intel Xeon).", "r²SCAN single point with band energies (12 atoms, 320 k-points, bands at 72 k-points, spin-polarised): 61 s on 16 vCPUs (Intel Xeon).", "Together these used 94 vCPU-minutes."]}}